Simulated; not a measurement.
{"formula": "PtSnSe4", "space_group": "P2/m", "property": "one free layer's structure and bands, and the energy to peel it off the crystal", "method": {"name": "r²SCAN+rVV10, with HSE06 for the gap that is marked so", "program": "dft", "known_error": "In our tests its exfoliation energies lay within the wide scatter of measurements for three crystals and 35% under the one measurement for a fourth, the gaps of 11 monolayers were on average a fifth narrower than tunnelling spectra give on a substrate (which itself narrows them), and the ionisation energies of three dichalcogenides were within 0.15 eV of the usual values on a substrate, so that with the narrow gaps their affinities came out 0.4 to 0.6 eV too large, while wide-gap BN's ionisation energy was 1.5 eV too small. Those tests were all without HSE06."}, "notes": ["Here k is in the reciprocal vectors of the layer's cell.", "The layer's other figures leave out spin–orbit coupling.", "The shortest contact between the crystal's layers is Se–Se.", "The layer was relaxed with about 14 Å of vacuum between its images, keeping its symmetry, and wasn't tested for distortions or unstable vibrations. Its cell is converged to about 0.3% by its stress, with any steps made between relaxations in fixed cells.", "The space group and the ground state are the bulk crystal's, as are the sizes of the errors in the later notes, though their warnings about the method hold for the layer too."], "caution": "Some of these results are doubtful; see the notes after them.", "structure": {"free_layer": {"layer_group_in_its_standard_setting": "p2/m11", "cell": {"a": 3.754, "b": 6.488, "gamma": 90.0}, "columns": ["element", "x", "y", "height_Å"], "atoms": [["Pt", 0.0, 0.0, 0.0], ["Sn", 0.5, 0.5, 0.0], ["Se", 0.0, 0.688, -1.503], ["Se", 0.5, 0.1465, -1.389], ["Se", 0.5, 0.8535, 1.389], ["Se", 0.0, 0.312, 1.503]], "relaxed_in": "r²SCAN+rVV10"}, "bulk_crystal": {"cell": {"a": 6.519, "b": 3.78, "c": 5.784, "beta": 91.2}, "sites": [["Pt", "1a", 0, 0, 0], ["Sn", "1e", 0.5, 0.5, 0], ["Se", "2m", 0.3171, 0, 0.2601], ["Se", "2n", 0.1432, 0.5, 0.763]], "relaxed_in": "r²SCAN+rVV10", "starting_structure": "a calculated one from the Open Quantum Materials Database"}}, "values": {"exfoliation_energy_meV_per_Å2": 20.3, "exfoliation_energy_meV_per_atom": 84, "exfoliation_energy_from_a_better_stacking_meV_per_Å2": 21.7, "layer_band_gap_eV": 1.03, "layer_gap_is_direct": false, "layer_least_direct_gap_eV": 1.5, "layer_valence_top_at": "Γ", "layer_conduction_bottom_at": "a point near k = (0.24, 0.27)", "layer_band_gap_hse06_eV": 1.55, "layer_band_gap_with_spin_orbit_eV": 1.05, "layer_ionisation_energy_eV": 5.76, "layer_electron_affinity_eV": 4.73, "layer_magnetic_order": "none", "layer_thickness_between_outermost_nuclei_Å": 3.01, "layer_strain_when_freed_percent": {"least": -0.7, "greatest": -0.5}, "layer_spacing_in_the_crystal_Å": 5.78, "shortest_contact_between_layers_Å": 3.54}, "ground_state": {"method": "r²SCAN+rVV10", "program": "dft", "energy_above_hull_meV_per_atom": 13, "magnetic_order": "none"}, "notes_on_the_results": {"notes": ["By an estimate from runs of rigid layers, the crystal would gain 1.3 meV/Å² by sliding its layers to another stacking.", "Where the edges lie is less sure than the gap, since other valleys may come close.", "In HSE06, by the DFT code, at the same positions and without spin–orbit coupling, the layer's gap is 1.55 eV, indirect by 0.38 eV. The crystal's gap in HSE06 is 0.88 eV.", "In the DFT code's r²SCAN+rVV10, the layer's gap is 1.05 eV with spin–orbit coupling and 1.03 eV without.", "The remaining notes are on the crystal's structure and ground state.", "The crystal's relaxation moved far from the starting structure.", "The crystal lies 13 meV per atom above another structure of this formula, one from our own calculations in space group P-1.", "At its size, the gap in r²SCAN+rVV10 is typically 20 to 40% too narrow, by our tests, and can be under half the real one."]}, "run_times": {"this_property": ["r²SCAN+rVV10 single point, 11 runs (6 atoms): from 10 s (16 k-points, cell with vacuum) to 24 s (280 k-points) on 4 vCPUs (AMD EPYC), summing to 3.0 min.", "r²SCAN+rVV10 single point (6 atoms, 280 k-points): 10 s on 16 vCPUs (AMD EPYC).", "r²SCAN+rVV10 relaxation in a fixed cell, 4 runs (6 atoms, 40 k-points, cell with vacuum): from 7 s to 11 s (both of those: 5 steps) on 16 vCPUs (AMD EPYC), summing to 35 s.", "r²SCAN+rVV10 single point with band energies, 2 runs (6 atoms, 24 k-points, bands at 69 k-points, cell with vacuum): 14 to 15 s each on 16 vCPUs (AMD EPYC).", "r²SCAN+rVV10 single point with band energies, 2 runs (6 atoms, 24 k-points, bands at 41 k-points, cell with vacuum): 18 to 21 s each on 4 vCPUs (AMD EPYC).", "HSE06 single point with band energies (6 atoms, 50 k-points, bands at 7 k-points): 26 s on 32 vCPUs (AMD EPYC).", "HSE06 single point with band energies (6 atoms, 96 k-points, bands at 4 k-points): 27 s on 16 vCPUs (AMD EPYC).", "HSE06 single point (6 atoms, 96 k-points): 43 s on 16 vCPUs (AMD EPYC).", "r²SCAN+rVV10+SOC single point with band energies (6 atoms, 16 k-points, bands at 14 k-points, cell with vacuum): 17 s on 16 vCPUs (AMD EPYC).", "Together these used 72 vCPU-minutes."]}}